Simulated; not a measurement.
{"formula": "HfNiSi3", "space_group": "Cmmm", "property": "relaxed structure and formation energy", "method": {"name": "r²SCAN", "program": "dft", "known_error": "On alloys and other crystals with few anions or none in our tests, it missed measured formation enthalpies by 0.05 eV per atom and volumes by 1.5% on average. Its competing phases and elements may have used any of our builds. Put on one zero, their energies agreed within 0.13 meV per atom in nine of ten, but about one magnetic run in fifty ended in another state."}, "notes": ["A learned potential took the relaxation's first steps, and DFT finished it. No distortion of lower symmetry was looked for, except any that an order of spins or orbitals brings, so the crystal may be unstable against one.", "The values with spin–orbit coupling rest on a further run, with no atom moved. All the others leave it out.", "The hull is built from a list of measured and predicted phases of these elements, in the same method. Most of those were relaxed by a learned potential and then loosely by DFT, which in a few left the potential's cell as it was.", "In our tests the cohesive energies of 22 transition metals missed by 0.4 eV per atom on average, and a compound carries its elements' errors in proportion.", "The states at the Fermi level are averaged over about 0.1 eV.", "A label such as Si1 counts that element's sites, in the structure's order.", "The formation energy is relative to hcp Hf, ferromagnetic fcc Ni and diamond Si."], "structure": {"cell": {"a": 3.882, "b": 20.124, "c": 3.762}, "sites": [["Hf", "4i", 0, 0.1731, 0], ["Ni", "4j", 0, 0.3863, 0.5], ["Si", "4i", 0, 0.4422, 0], ["Si", "4j", 0, 0.0584, 0.5], ["Si", "4j", 0, 0.2797, 0.5]], "relaxed_in": "r²SCAN", "before_relaxation": {"source": "a calculated one from the Alexandria database", "space_group": "P2/m", "cell": {"a": 3.903, "b": 3.78, "c": 10.313, "beta": 100.82}, "sites": [["Hf", "2m", 0.1743, 0, 0.3465], ["Ni", "2n", 0.3896, 0.5, 0.7723], ["Si", "2m", 0.4282, 0, 0.8852], ["Si", "2n", 0.0574, 0.5, 0.1161], ["Si", "2n", 0.2791, 0.5, 0.5588]]}}, "values": {"formation_energy_eV_per_atom": -0.537, "energy_above_hull_meV_per_atom": 31, "cohesive_energy_eV_per_atom": 5.54, "band_gap_eV": 0.0, "states_at_fermi_level_per_eV_per_atom": 0.18, "unenhanced_sommerfeld_coefficient_mJ_per_K2_per_mol_of_atoms": 0.42, "density_g_per_cm3": 7.27, "volume_Å3_per_atom": 14.69, "magnetic_order": "none", "formation_energy_with_spin_orbit_eV_per_atom": -0.534, "band_gap_with_spin_orbit_eV": 0.0, "states_at_fermi_level_with_spin_orbit_per_eV_per_atom": 0.18, "dimensions_of_bonding": 3, "is_polar": false, "nearest_neighbours_Å": {"Ni–Si": 2.15, "Hf–Si": 2.85}, "neighbours": {"Hf": "10 Si at 2.85 to 3.02 Å, 4 Ni at 2.96 Å and 4 Hf (2 at 3.65 and 2 at 3.76 Å)", "Ni": "5 Si (1 at 2.15, 2 at 2.19 and 2 at 2.24 Å) and 4 Hf at 2.96 Å", "Si1": "2 Ni at 2.19 Å, 1 Si at 2.33 Å and 2 Hf at 3.02 Å [4 more Si at 2.70 Å]", "Si2": "2 Ni at 2.24 Å, 1 Si at 2.35 Å and 2 Hf at 2.98 Å [4 more Si at 2.70 Å]", "Si3": "1 Ni at 2.15 Å, 2 Si at 2.28 Å and 6 Hf (2 at 2.85 and 4 at 2.87 Å)"}, "shortest_distances_of_other_pairs_Å": {"Ni–Ni": 3.76}, "lowest_mixture_of_other_formulas": [{"formula": "Hf2Ni3Si4", "space_group": "Cmce", "share_of_atoms": 0.6, "formation_energy_eV_per_atom": -0.758, "structure_is_from": "the Materials Project"}, {"formula": "Si", "share_of_atoms": 0.267}, {"formula": "HfSi", "space_group": "Pnma", "share_of_atoms": 0.133, "formation_energy_eV_per_atom": -0.857, "structure_is_from": "the Materials Project"}], "energy_above_that_mixture_meV_per_atom": 31}, "notes_on_the_results": {"notes": ["The crystal's relaxation began in space group P2/m with 10 atoms in the primitive cell, and ended within 0.03 Å of the higher symmetry of space group Cmmm.", "Another structure of this formula, one from Alexandria in space group P2/m, is level with the crystal, and has nearly the same volume.", "No lower state came from starting with parallel spins.", "Its electrons could fill whole bands, but these overlap the next by at least 1.63 eV."]}, "run_times": {"relaxation_and_ground_state": ["The learned potential PET-OMat, first guess at the structure, which DFT may not use (10 atoms): 7 s on 4 vCPUs (Intel Xeon).", "r²SCAN single point, 3 runs (10 atoms): from 14 s (240 k-points, spin-polarised, light settings) to 19 s (60 k-points, spin-polarised) on 4 vCPUs (Intel Xeon), summing to 50 s.", "r²SCAN single point (10 atoms, 240 k-points, spin-polarised, light settings): 7 s on 16 vCPUs (AMD EPYC).", "r²SCAN relaxation, 2 runs (10 atoms): 13 s (240 k-points, 9 steps) and 21 s (616 k-points, 3 steps) on 16 vCPUs (AMD EPYC).", "r²SCAN single point with band energies (10 atoms, 288 k-points, bands at 432 k-points): 21 s on 16 vCPUs (AMD EPYC).", "r²SCAN single point with density of states (10 atoms, 168 k-points, 1,344-point k-mesh for the density of states): 37 s on 4 vCPUs (Intel Xeon Platinum 8259CL).", "r²SCAN+SOC single point with density of states (10 atoms, 168 k-points, 1,344-point k-mesh for the density of states): 56 s on 16 vCPUs (AMD EPYC).", "Together these used 38 vCPU-minutes."]}}